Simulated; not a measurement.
{"formula": "Rb2K2OI2", "space_group": "I4/mmm", "property": "point defect", "of": {"defect": "Te on I's site"}, "method": {"name": "r²SCAN+rVV10 supercell at one k-point, searched from several starting structures in PBEsol, relaxed in VASP, given its energies by single points in our DFT code, corrected for its size, and set against HSE06's band edges", "program": "VASP 6.6.1 for the supercells' structures, with our DFT code for their energies, our DFT code for the band edges and the permittivity, and pydefect 0.10.1 for the correction", "known_error": "Twenty-four acceptors' levels were 0.26 eV from measured ones on average, and mostly too deep, and localised holes were up to 0.8 eV too deep; formation energies were 0.5 eV off for Schottky and Frenkel pairs, nearly all in halides, and a like calculation of neutral oxygen vacancies was 0.8 eV off. All those tests but the oxygen vacancies' had VASP's energies for the supercells, and not our DFT code's. The cells weren't relaxed again in our DFT code, which would usually change the energies only slightly. A capture's relaxation and emission peak are more sensitive to that."}, "notes": ["Charges from +1 to −1 were calculated, in a supercell of 56 atoms whose images lie 10.6 Å apart. There, at one mean-value k-point, away from Γ, VASP relaxed eight defect structures with PBEsol, and then, with r²SCAN+rVV10, the best at each charge that the defect held. A relaxation stops, often at its first step in the second functional, once it is predicted to gain under 4 meV more in the first or 8 meV in the second, and that gain is counted. One that runs out of steps may have up to 50 meV left. The size correction (after Kumagai and Oba) uses a static permittivity of 5.6 to 6.0 by axis.", "The remaining notes are on the crystal's structure and ground state.", "The gap in r²SCAN+rVV10 is typically 20 to 30% too narrow, by our tests."], "caution": "Some of these results are doubtful; see the notes after them.", "values": {"host_band_gap_eV": 2.44, "stable_charges": [0, -1], "further_charges_may_be_stable": true, "transition_levels": [{"charges": "0/-1", "above_valence_band_eV": 0.92, "below_conduction_band_eV": 1.52, "kind": "hole localised at the defect"}], "formation_energy_with_fermi_level_at_valence_band_top_eV": {"+1": null, "0": 0.68, "-1": 1.6}, "formation_energy_with_fermi_level_in_mid_gap_eV": 0.38, "growth_for_these_energies": {"favours_the_defect": "most", "chemical_potentials_from_elements_at_0_K_eV": {"Te": -2.2, "I": -2.72}, "in_equilibrium_with": ["solid RbI from the Materials Project", "solid K₆TeO₆ (structure by analogy)", "solid RbKTe (structure by analogy)", "solid Rb₆OTe₂ from Alexandria"]}, "unpaired_electrons": {"0": 1, "-1": 0}, "capture_of_a_carrier": {"charge_before": 0, "captures": "electron", "zero_phonon_line_eV": 1.52, "relaxation_energy_eV": 0.5, "mean_phonon_energy_meV": 17, "huang_rhys_factor": 29.0, "classical_barrier_to_nonradiative_capture_eV": 0.51, "emission_peak_if_radiative_eV": 1.02, "emission_width_at_300_K_eV": 0.39}}, "structure": {"cell": {"a": 5.289, "c": 17.948}, "sites": [["Rb", "4e", 0, 0, 0.1495], ["K", "4c", 0, 0.5, 0], ["O", "2a", 0, 0, 0], ["I", "4e", 0, 0, 0.3583]], "relaxed_in": "r²SCAN+rVV10", "starting_structure": "a calculated one, made by putting other elements into a structure from the Materials Project or the Crystallography Open Database and relaxing it with the learned potential PET-OMat"}, "ground_state": {"method": "r²SCAN+rVV10", "program": "our DFT code", "energy_above_hull_meV_per_atom": 0, "magnetic_order": "none"}, "notes_on_the_results": {"notes": ["Aligned by the mean electrostatic potential, HSE06's valence-band top lies 0.67 eV below r²SCAN+rVV10's, and its conduction-band bottom 0.19 eV above r²SCAN+rVV10's, whose gap is 1.58 eV with the supercell's settings. These values leave out spin–orbit coupling, which hardly changes the ground state's gap. Unless it is said below, a deep level stays put while those edges move, so its depth changes by that edge's shift.", "The formation energies and levels are from single points in our DFT code with r²SCAN+rVV10, at the same k-point, on the structures that VASP relaxed: the perfect cell's and the defect's at charges of +1, 0 and −1, and also as the trapped hole distorts it. The elements' energies are our DFT code's too, as the chemical potentials are. The structures, the spins, the orbitals that decide which states count and the relaxation that follows a capture are VASP's. So are r²SCAN's own gap and band edges above, and the energy by which the perfect crystal traps a carrier, which therefore compares only roughly with the energies here.", "At the level (0/−1) the hole is localised on and around one O (one with 4 K and 2 Rb neighbours). Its energy is taken from the orbital that it empties, in the distorted cell with that orbital filled, since r²SCAN would spread it out, and moves with the valence-band top from r²SCAN to HSE06. It isn't known whether the defect can turn positive, since no starting structure put a second hole into the first one's distortion.", "At a charge of −1, it has 5 Rb at 3.55 to 3.62 Å and 4 K at 3.58 Å, where I had 4 K at 3.67 Å and 5 Rb at 3.74 Å. At a charge of 0 the defect has the localised hole. 52% of its orbital is on one O, with 26% on another O and 17% in all on two K, up to 5.2 Å away. The first O's 4 bonds to K, of 2.63 to 2.67 Å, change by between −0.03 and +0.08 Å, and its 2 bonds to Rb, of 2.66 to 2.76 Å, lengthen by 0.16 Å.", "At a charge of 0 the defect can capture an electron from the conduction-band bottom, which frees 1.52 eV. The atoms then move, by 3.6 amu^½ Å in mass-weighted distance, and give 0.50 eV to phonons, so the emission peaks at 1.02 eV. Of that relaxation, 0.26 eV is the correction for the cell's size, mostly for the ions' polarisation beyond it. The motion and its forces are only those within the cell. By the forces that set off that motion, the phonons' mean energy is 17 meV, and so the Huang–Rhys factor is 29. That makes the band 0.22 eV wide at half its height in the cold, and 0.39 eV at 300 K. The two states' parabolas cross 0.51 eV up, which is the classical barrier to capture without light. Any error in HSE06's gap passes into these energies. Stiff modes rule the phonons' mean energy, so the Huang–Rhys factor is a lower bound. In our tests in GaN, this method's emission peaks were 0.15 to 0.9 eV too low.", "At a charge of +1 at least one starting structure didn't settle, or rearranged the whole cell, and is left out.", "By this method a hole also traps itself in the perfect crystal, by 0.33 eV, so no more than the rest of its depth binds it to the defect.", "I₂ and O₂ are taken as no richer than at 1000 K and 1 bar, and all else is at 0 K. With the Fermi level less than 0.84 eV below the conduction-band bottom its energy is below zero, so it would form until it had pushed the Fermi level back.", "Only the nearest neighbours are listed, so longer bonds may be left out. HSE06 often makes so wide a gap too narrow, by a few tenths of an eV or, in the widest, by over 2 eV, so levels may lie further from one edge or both than is given, and one just inside the true gap may be missed. The edges' error also passes into the formation energies of charged states, and of those with a shallow or localised carrier.", "At one or more charges, the potentials at the distant atoms, on which the correction for the supercell's size is aligned, disagree among themselves. So that correction is unusually uncertain there, and the values that it's likeliest to spoil aren't given.", "With two or more holes, this defect may have a lower structure than the search found, since the atoms around it can then bond or move in more ways than were tried. So the values that this is likeliest to change aren't given, and the others are for the structures that were found."]}, "run_times": {"this_property": ["Our DFT code, r²SCAN single point, 2 runs (7 atoms): 6 s (147 k-points) and 7 s (36 k-points) on 4 vCPUs.", "Our DFT code, r²SCAN single point with band energies, 3 runs (7 atoms): from 5 s (36 k-points, bands at 4 k-points) to 11 s (72 k-points, bands at 4 k-points) on 4 vCPUs, summing to 27 s.", "Our DFT code, HSE06 single point (7 atoms, 75 k-points): 34 s on 16 vCPUs (Intel Xeon).", "Our DFT code, r²SCAN DFPT Γ-point phonons, permittivity and Born charges with their ground state (7 atoms, 75 k-points, further k-points of its own for the field's response): 29 s on 16 vCPUs (Intel Xeon).", "pydefect, finite-size charge corrections, 16 runs: 2 to 4 s each on 4 vCPUs, summing to 52 s.", "Our DFT code, r²SCAN+rVV10 single point, 5 runs (56 atoms, 1 k-point): from 47 s (charged cell) to 2.9 min (spin-polarised) on 4 vCPUs (Intel Xeon), summing to 6.3 min.", "Our DFT code, r²SCAN+rVV10 single point with band energies, 2 runs (7 atoms, 72 k-points): 11 s (bands at 4 k-points) and 16 s (bands at 18 k-points) on 4 vCPUs (Intel Xeon).", "Its runs, timed or not, include those on the perfect crystal, and any on an element, but not those behind its hull of competing phases."]}}